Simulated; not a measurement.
{"formula": "C18H14O", "space_group": "P2_1", "property": "Bader charges", "method": {"name": "r²SCAN+rVV10, with Bader's analysis of an all-electron density by linearised augmented plane waves (LAPW), on the structure that was relaxed by PAW", "program": "dft", "known_error": "We give no figure for the error by LAPW, which is used since the crystal has a C–C bond under 1.3 Å. How the electrons of a short C–C bond, triple or double, are divided between its two carbons is sensitive to the method and the basis, so those carbons' own charges are less sure than an element's mean."}, "notes": ["Sites are numbered by element in the order of the structure's list, and are given only where an element's atoms differ by 0.05 e or more.", "A Bader charge is not an oxidation state: in a salt it's usually smaller, and in an alloy it also counts how the atoms share the space.", "Our own script averages the atoms' charges, and gives any maximum of the density on a bond between two like atoms of a non-metal or metalloid to those atoms.", "The remaining notes are on the crystal's structure and ground state.", "In a crystal of molecules, the gap in r²SCAN+rVV10 was typically 35 to 45% narrower than by G₀W₀ in our tests."], "structure": {"cell": {"a": 10.306, "b": 4.701, "c": 13.619, "beta": 98.23}, "sites": [["C", "2a", 0.0074, 0.0098, 0.218], ["C", "2a", 0.028, 0.4492, 0.6878], ["C", "2a", 0.0394, 0.0821, 0.3966], ["C", "2a", 0.0657, 0.3602, 0.8712], ["C", "2a", 0.107, 0.2041, 0.2104], ["C", "2a", 0.1303, 0.255, 0.6787], ["C", "2a", 0.1383, 0.2758, 0.3876], ["C", "2a", 0.1714, 0.3393, 0.2946], ["C", "2a", 0.2024, 0.4966, 0.9006], ["C", "2a", 0.2199, 0.0905, 0.6738], ["C", "2a", 0.2939, 0.3085, 0.9596], ["C", "2a", 0.3213, 0.8948, 0.664], ["C", "2a", 0.3244, 0.7581, 0.5728], ["C", "2a", 0.3696, 0.1417, 0.004], ["C", "2a", 0.419, 0.8324, 0.7441], ["C", "2a", 0.4215, 0.5608, 0.5624], ["C", "2a", 0.4823, 0, 0.3581], ["C", "2a", 0.4836, 0.1367, 0.2675], ["H", "2a", 0.0025, 0.0396, 0.0147], ["H", "2a", 0.0132, 0.0321, 0.469], ["H", "2a", 0.0797, 0.1386, 0.8503], ["H", "2a", 0.1359, 0.2482, 0.1384], ["H", "2a", 0.1895, 0.375, 0.4539], ["H", "2a", 0.1909, 0.6958, 0.9402], ["H", "2a", 0.2483, 0.4918, 0.2871], ["H", "2a", 0.2428, 0.5525, 0.8331], ["H", "2a", 0.2497, 0.8097, 0.511], ["H", "2a", 0.4178, 0.9403, 0.8144], ["H", "2a", 0.4057, 0.8478, 0.3667], ["H", "2a", 0.423, 0.4542, 0.492], ["H", "2a", 0.4072, 0.0928, 0.2061], ["H", "2a", 0.439, -0.0058, 0.0404], ["O", "2a", 0.0051, 0.8509, 0.047]], "relaxed_in": "r²SCAN+rVV10", "starting_structure": "a measured one from the Crystallography Open Database"}, "values": {"mean_charges_e": {"C": 0.0, "H": 0.09, "O": -1.21}, "charges_of_unlike_sites_e": {"C1": -0.02, "C2": 0.08, "C3": -0.01, "C4": 0.58, "C5": -0.02, "C6": -0.16, "C7": -0.02, "C8": -0.01, "C9": 0.1, "C10": -0.19, "C11": -0.43, "C12": 0.08, "C13": -0.01, "C14": 0.01, "C15": -0.02, "C16": -0.02, "C17": -0.01, "C18": -0.01, "H1": 0.64, "H2": 0.04, "H3": 0.03, "H4": 0.05, "H5": 0.03, "H6": 0.05, "H7": 0.03, "H8": 0.06, "H9": 0.03, "H10": 0.05, "H11": 0.02, "H12": 0.04, "H13": 0.03, "H14": 0.18}, "mean_basin_volumes_Å3": {"C": 11.6, "H": 6.3, "O": 15.6}}, "ground_state": {"method": "r²SCAN+rVV10", "program": "dft", "energy_above_hull_meV_per_atom": 279, "magnetic_order": "none"}, "notes_on_the_results": {"notes": ["The basins leave out 4% of the cell, where the density is under 0.001 electrons per bohr³."]}, "run_times": {"this_property": ["r²SCAN+rVV10 all-electron LAPW single point with Bader charges (66 atoms, 70 k-points): 12 min on 16 vCPUs (Intel Xeon)."]}}